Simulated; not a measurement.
{"formula": "KAc5S8", "space_group": "I-4", "property": "relaxed structure and formation energy", "method": {"name": "r²SCAN+rVV10", "program": "dft", "known_error": "On compounds with a large volume per atom in our tests, it missed measured formation enthalpies by 0.06 eV per atom and volumes by 1.7% on average."}, "notes": ["A learned potential took the relaxation's first steps, and DFT finished it. No distortion of lower symmetry was looked for, except any that an order of spins or orbitals brings, so the crystal may be unstable against one.", "The values with spin–orbit coupling rest on a further run, with no atom moved. All the others leave it out.", "The hull is built from a list of measured and predicted phases of these elements, in the same method. Most of those were relaxed by a learned potential and then loosely by DFT, which in a few left the potential's cell as it was.", "A label such as Ac1 counts that element's sites, in the structure's order.", "The formation energy is relative to bcc K, fcc Ac and orthorhombic S₈.", "Our list of phases has no other structure of this formula, so none was compared.", "Actinium has no stable isotope, so this crystal is radioactive.", "The gap in r²SCAN+rVV10 is typically 20 to 30% too narrow, by our tests."], "structure": {"cell": {"a": 9.068, "c": 9.002}, "sites": [["K", "2a", 0, 0, 0], ["Ac", "2c", 0, 0.5, 0.25], ["Ac", "8g", 0.1317, 0.2517, 0.6294], ["S", "8g", 0.0757, 0.1798, 0.3097], ["S", "8g", 0.0773, 0.3329, 0.9507]], "relaxed_in": "r²SCAN+rVV10", "before_relaxation": {"source": "a calculated one from the Alexandria database", "space_group": "I-4", "cell": {"a": 9.104, "c": 9.047}, "sites": [["K", "2a", 0, 0, 0], ["Ac", "2c", 0, 0.5, 0.25], ["Ac", "8g", 0.1318, 0.2521, 0.6291], ["S", "8g", 0.0756, 0.1809, 0.3109], ["S", "8g", 0.0778, 0.334, 0.9497]]}}, "values": {"formation_energy_eV_per_atom": -2.478, "energy_above_hull_meV_per_atom": 0, "cohesive_energy_eV_per_atom": 5.67, "band_gap_eV": 2.71, "gap_is_direct": true, "least_direct_gap_eV": 2.71, "density_g_per_cm3": 6.42, "volume_Å3_per_atom": 26.44, "magnetic_order": "none", "formation_energy_with_spin_orbit_eV_per_atom": -2.473, "band_gap_with_spin_orbit_eV": 2.61, "least_direct_gap_with_spin_orbit_eV": 2.61, "dimensions_of_bonding": 3, "is_polar": false, "nearest_neighbours_Å": {"Ac–S": 2.99, "K–S": 3.13}, "neighbours": {"K": "8 S (4 at 3.13 and 4 at 3.30 Å)", "Ac1": "8 S (4 at 3.03 and 4 at 3.17 Å)", "Ac2": "8 S at 2.99 to 3.29 Å", "S1": "5 Ac at 2.99 to 3.29 Å and 1 K at 3.30 Å", "S2": "5 Ac at 3.03 to 3.20 Å and 1 K at 3.13 Å"}, "lowest_mixture_of_other_formulas": [{"formula": "Ac2S3", "space_group": "Pnma", "share_of_atoms": 0.714, "formation_energy_eV_per_atom": -2.557, "structure_is_by_analogy": true}, {"formula": "KAcS2", "space_group": "R-3m", "share_of_atoms": 0.286, "formation_energy_eV_per_atom": -2.193, "structure_is_by_analogy": true}], "energy_above_that_mixture_meV_per_atom": -25}, "notes_on_the_results": {"notes": ["Through its 8 S, Ac1 shares faces with 8 Ac, and corners with 8 Ac. Through its 8 S, Ac2 shares faces with 6 Ac, edges with 4 Ac, and corners with 6 Ac. That count leaves out K.", "The relaxed crystal is itself among the listed phases, one from OQMD.", "No moments survive from a start with parallel spins.", "The band gap is direct, at Γ."]}, "run_times": {"relaxation_and_ground_state": ["The learned potential PET-MAD, first guess at the structure, which DFT may not use (14 atoms): 15 s on 4 vCPUs (AMD EPYC).", "r²SCAN+rVV10 single point, 3 runs (14 atoms): from 38 s (3×3×3 k-mesh) to 89 s (3×3×3 k-mesh, spin-polarised) on 4 vCPUs (Intel Xeon), summing to 2.9 min.", "r²SCAN+rVV10 relaxation (14 atoms, 3×3×3 k-mesh, 6 steps): 41 s on 16 vCPUs (Intel Xeon).", "r²SCAN+rVV10 single point with band energies (14 atoms, 3×3×3 k-mesh, bands at 44 k-points): 35 s on 16 vCPUs (Intel Xeon).", "r²SCAN+rVV10 single point with band energies (14 atoms, 3×3×3 k-mesh, bands at 6 k-points): 54 s on 4 vCPUs (Intel Xeon).", "r²SCAN+rVV10+SOC single point with band energies (14 atoms, 3×3×3 k-mesh, bands at 8 k-points): 81 s on 16 vCPUs (Intel Xeon).", "Together these used 58 vCPU-minutes."]}}